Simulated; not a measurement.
{"formula": "LiBaHg2F8", "space_group": "P-1", "property": "magnetic ground state among collinear orders", "method": {"name": "r²SCAN", "program": "dft", "known_error": "On oxides and halides that come out as metals without a U in our tests, it told rightly whether a magnet has a net moment or is an antiferromagnet in 25 of 44, and gave moments to 32 of 38 that have no magnetic order. Its competing phases and elements may have used any of our builds. Put on one zero, their energies agreed within 0.13 meV per atom in nine of ten, but about one magnetic run in fifty ended in another state."}, "notes": ["The moments are spins alone, and a site's is that within a sphere whose radius is about 0.4 of its atom's shortest bond.", "A label such as F1 counts that element's sites, in the structure's order.", "The values with spin–orbit coupling rest on a further run, with no atom moved and the spins started along c. All the others leave it out.", "Without a U, r²SCAN can turn an insulating oxide or halide with moments into a metal.", "r²SCAN can give a metal moments that are too large, or that the real one lacks, and can choose the wrong order."], "caution": "Some of these results are doubtful; see the notes after them.", "values": {"magnetic_order": "ferromagnetic", "kind_of_order_is_decided_in_this_method": false, "net_moment_μB_per_formula_unit": 1.0, "magnetisation_T": 0.062, "site_moments_μB": {"Hg": 0.16, "F1": 0.05, "F2": 0.11, "F3": 0.12, "F4": 0.07}, "spin_polarisation_at_fermi_level_percent": -100, "whole_band_gap_of_the_insulating_spin_eV": 3.36, "with_spin_orbit": {"sizes_of_spin_moments_μB": {"Hg": 0.16}, "net_spin_moment_μB_per_formula_unit": 0.96}, "without_it_on_the_same_k_points": {"sizes_of_spin_moments_μB": {"Hg": 0.16}, "net_spin_moment_μB_per_formula_unit": 1.0}, "list_of_orders": [{"order": "parallel spins", "energy_meV_per_magnetic_atom": 0}, {"order": "spins opposed in none of the Hg–Hg pairs at 3.66 Å, none at 4.31 Å and all at 5.56 Å", "energy_meV_per_magnetic_atom": 0.7}, {"order": "spins opposed in none of the Hg–Hg pairs at 3.66 Å, all at 4.31 Å and none at 5.56 Å", "energy_meV_per_magnetic_atom": 1.3}, {"order": "spins opposed in none of the Hg–Hg pairs at 3.66 Å, all at 4.31 Å and all at 5.56 Å", "energy_meV_per_magnetic_atom": 1.4}, {"order": "spins opposed in all of the Hg–Hg pairs at 3.66 Å, none at 4.31 Å and none at 5.56 Å", "energy_meV_per_magnetic_atom": 4.2}]}, "structure": {"cell": {"a": 4.261, "b": 5.56, "c": 7.898, "alpha": 89.94, "beta": 87.16, "gamma": 87.66}, "sites": [["Li", "1a", 0, 0, 0], ["Ba", "1b", 0, 0, 0.5], ["Hg", "2i", 0.4453, 0.5219, 0.7723], ["F", "2i", 0.0902, 0.8293, 0.805], ["F", "2i", 0.074, 0.6391, 0.2782], ["F", "2i", 0.3973, 0.2628, 0.9642], ["F", "2i", 0.4789, 0.2669, 0.4533]], "relaxed_in": "r²SCAN", "starting_structure": "a calculated one from the Alexandria database"}, "ground_state": {"method": "r²SCAN", "program": "dft", "energy_above_hull_meV_per_atom": 83}, "notes_on_the_results": {"notes": ["By their coarse meshes of k-points, the list's energies can be several meV off.", "The polarisation is averaged over about 0.1 eV, and is negative since it favours the minority spin.", "The magnetic order is undecided, since the lowest states are too close to rank with confidence. One of them has opposed spins and no net moment, and the values are for another.", "This is the lowest state found from 17 collinear starts. The list's distances and energies, per Hg, are from rougher runs with fewer k-points, on the structure relaxed from parallel spins. With the full k-points, and relaxed only where that promised a gain, the best other state lies 0.6 meV per Hg higher. The list leaves out further states, from +4.2 up.", "The ground state's Fermi level lies about 0.2 eV below a gap of about 2.8 eV, with 1 hole between them for every 12 atoms. It is a half-metal, with its gap in the majority spin."]}}